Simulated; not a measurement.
{"material": "Y₂In on Si(110)", "family": "metallic compounds on silicon and germanium", "design": {"semiconductor": "Si", "face": "(110)", "contact": "Y2In"}, "name": "Y₂In on Si(110)", "semiconductor": "Si", "semiconductor_face": "(110)", "contact": "Y2In", "contact_structure": "relaxed from COD 1539401", "contact_space_group": "P6_3/mmc", "spin": "none, so any magnetic order is left out", "terminating_element": null, "segregated_element": null, "method": "Periodic cells of alternating semiconductor and contact, each with two interfaces and its own orientation of the contact, which takes the strain. The learned potential PET-MAD chose each cell's endings and arrangement. Our DFT code then relaxed all but the semiconductor's middle in r²SCAN (PAW, 480 eV). A barrier joins r²SCAN's Fermi level to the bulk's HSE06 band edges through the electrostatic potential in that middle, with spin–orbit coupling in the valence edge. It and the interface energy are means of the cell's two interfaces. The interface energy is against the bulk semiconductor and the strained contact, whose strain energy is the learned potential's, at the chemical potentials given, and against the pure element for any added atoms. A relaxation has settled once its forces are under 0.12 eV/Å and the next step promises under 0.03 eV, or once they are under 0.35 eV/Å and two steps have gained under 0.03 eV.", "check_against_measurements": {"summary": "This method failed its comparison with measurements on such contacts. Against published barriers of 12 compound contacts on Si and Ge, half of them sputtered nitrides and most with one reading, it was 0.30 eV off (root mean square). The difference between two contacts was 0.36 eV off, which is worse than the 0.26 eV of predicting none, and had the right sign in only 7 of 18 pairs that differ by 0.2 eV or more. Three of the nitrides, including the worst miss, had an amorphous layer at the interface, which the calculation lacks, but it fails without them too. SiGe and interface energies are unchecked. So these values are this method's, and aren't known to be a real contact's.", "properties": {}}, "notes": ["every interface is clean and at 0 K; the search lets the outer 3 to 4 Å of each crystal mix, which for a reactive metal can take up most or all of the contact, as that may be only 11 Å thick", "the search is short and can miss the lowest arrangement, and the barriers have no image lowering or band bending", "the k-mesh is shifted to leave out the zone's centre, so states at a band's very edge aren't sampled; a negative barrier means that the Fermi level lies in the band, and its size is rough", "VASP supplied the band edges' small steps from the k-mesh to the true extrema, and the spin–orbit shift"], "caution": "Some of these results are doubtful; see the notes after them.", "electron_barrier_eV": 0.37, "hole_barrier_eV": 0.75, "hse06_band_gap_eV": 1.12, "interface_energy_J_per_m2": -0.4, "values_are": "means over the cells", "cells_without_a_result": 0, "barrier_standard_error_eV": 0.08, "barrier_standard_error_is": "from the 0.14 eV by which such a contact's cells usually scatter", "chemical_potentials_against_the_elements_eV": {"Si": 0.0, "Y": -0.38, "In": -0.76}, "cells": [{"contact_face": "(0001)", "contact_strains_percent": [3.0, 0.9], "area_angstrom2": 104.6, "formula": "In20Si131Y47", "electron_barrier_eV": 0.38, "hole_barrier_eV": 0.74, "interface_energy_J_per_m2": -0.39, "rough_electron_barriers_at_the_semiconductors_upper_and_lower_faces_from_the_field_in_its_middle_eV": [0.51, 0.25], "depth_of_the_deepest_atom_whose_bonding_differs_from_the_bulks_angstrom": 3.7, "k_mesh": [6, 2, 1], "largest_force_eV_per_angstrom": 0.09, "relaxation_settled": true, "thickest_mixed_layer_angstrom": 2.8, "contact_atoms": 67, "contact_atoms_over_3.6_angstrom_from_the_semiconductors": 36, "structure_from_the_learned_potential": {"lattice_angstrom": [[0.0, 5.44, 0.0], [-19.232, 0.0, 0.0], [-1.865, 0.834, 42.96]], "species": ["In", "In", "In", "In", "Y", "Y", "Y", "Y", "Si", "Si", "Si", "Si", "Y", "Y", "Y", "Y", "Si", "Si", "Y", "Si", "Si", "Si", "Si", "Si", "Si", "Si", "Si", "Si", "Si", "Si", "Si", "Si", "Si", "Si", "Si", "Si", "Si", "Si", "Si", "Si", "Si", "Si", "Si", "Si", "Si", "Si", "Si", "Si", "Si", "Si", "Si", "Si", "Si", "Si", "Si", "Si", "Si", "Si", "Si", "Si", "Si", "Si", "Si", "Si", "Si", "Si", "Si", "Si", "Si", "Si", "Si", "Si", "Si", "Si", "Si", "Si", "Si", "Si", "Si", "Si", "Si", "Si", "Si", "Si", "Si", "Si", "Si", "Si", "Si", "Si", "Si", "Si", "Si", "Si", "Si", "Si", "Si", "Si", "Si", "Si", "Si", "Si", "Si", "Si", "Si", "Si", "Si", "Si", "Si", "Si", "Si", "Si", "Si", "Si", "Si", "Si", "Si", "Si", "Si", "Si", "Si", "Si", "Si", "Si", "Si", "Si", "Si", "Si", "Si", "Si", "Si", "Si", "Si", "Y", "Y", "Si", "Y", "Si", "Si", "Si", "Si", "Si", "Y", "Y", "Y", "Si", "Si", "Y", "Si", "Si", "Si", "Y", "Y", "Y", "In", "In", "In", "In", "Y", "Y", "Y", "Y", "In", "In", "In", "In", "Y", "Y", "Y", "Y", "Y", "Y", "Y", "Y", "In", "In", "In", "In", "Y", "Y", "Y", "Y", "Y", "Y", "Y", "Y", "In", "In", "In", "In", "Y", "Y", "Y", "Y", "Y", "Y", "Y", "Y"], "cartesian_positions_angstrom": [[-5.636, 2.034, -15.392], [-15.126, 1.604, -15.184], [-10.521, 4.913, -15.038], [-0.362, 4.699, -14.859], [-16.488, 4.351, -14.895], [-2.1, 2.028, -14.541], [-7.17, 4.76, -14.516], [-12.107, 2.318, -14.432], [-9.37, 1.418, -13.606], [-4.487, 0.493, -13.499], [-4.452, 3.481, -13.407], [-14.844, 2.739, -12.81], [-17.612, 1.458, -12.766], [-13.666, 0.023, -12.3], [-6.877, 1.821, -12.255], [-2.146, 4.904, -12.114], [-10.926, 1.425, -11.85], [-16.419, 4.304, -11.886], [-9.947, 4.166, -11.878], [-1.164, 2.262, -11.778], [-7.091, 4.5, -11.588], [-12.837, 2.868, -11.445], [-4.945, 3.656, -11.05], [-18.446, 3.379, -10.859], [-15.511, 0.049, -9.83], [-1.808, 1.211, -9.729], [-9.713, 1.467, -9.713], [-7.642, 0.257, -9.671], [-13.388, 1.348, -9.656], [-3.906, 5.367, -9.626], [-11.518, 5.31, -9.643], [-17.452, 1.446, -9.596], [-5.548, 1.618, -9.612], [-19.127, 5.227, -9.511], [-15.403, 4.111, -7.816], [-1.913, 2.623, -7.744], [-7.672, 4.21, -7.761], [-9.606, 2.808, -7.761], [-13.497, 2.708, -7.724], [-3.779, 4.089, -7.657], [-17.287, 2.696, -7.621], [-11.575, 4.068, -7.665], [-5.748, 2.827, -7.639], [0.004, 3.99, -7.562], [-13.478, 1.361, -5.778], [-9.608, 1.403, -5.817], [-5.772, 1.376, -5.773], [-1.921, 1.353, -5.762], [-17.277, 1.319, -5.737], [-11.539, 0.023, -5.772], [-7.702, 0.028, -5.771], [-3.832, 0.014, -5.75], [-0.006, 0.003, -5.735], [-15.368, -0.038, -5.807], [-11.539, 4.08, -3.846], [-7.693, 4.08, -3.846], [-3.846, 4.08, -3.846], [0.0, 4.08, -3.846], [-15.386, 4.08, -3.846], [-9.616, 2.72, -3.846], [-5.77, 2.72, -3.846], [-1.923, 2.72, -3.846], [-17.309, 2.72, -3.846], [-13.462, 2.72, -3.846], [-9.616, 1.36, -1.923], [-5.77, 1.36, -1.923], [-1.923, 1.36, -1.923], [-17.309, 1.36, -1.923], [-13.462, 1.36, -1.923], [-7.693, 0.0, -1.923], [-3.846, 0.0, -1.923], [-19.232, 0.0, -1.923], [-15.386, 0.0, -1.923], [-11.539, 0.0, -1.923], [-7.693, 4.08, 0.0], [-3.846, 4.08, 0.0], [0.0, 4.08, 0.0], [-15.386, 4.08, 0.0], [-11.539, 4.08, 0.0], [-5.77, 2.72, 0.0], [-1.923, 2.72, 0.0], [-17.309, 2.72, 0.0], [-13.462, 2.72, 0.0], [-9.616, 2.72, 0.0], [-5.77, 1.36, 1.923], [-1.923, 1.36, 1.923], [-17.309, 1.36, 1.923], [-13.462, 1.36, 1.923], [-9.616, 1.36, 1.923], [-3.846, 0.0, 1.923], [-19.232, 0.0, 1.923], [-15.386, 0.0, 1.923], [-11.539, 0.0, 1.923], [-7.693, 0.0, 1.923], [-3.846, 4.08, 3.846], [0.0, 4.08, 3.846], [-15.386, 4.08, 3.846], [-11.539, 4.08, 3.846], [-7.693, 4.08, 3.846], [-1.923, 2.72, 3.846], [-17.309, 2.72, 3.846], [-13.462, 2.72, 3.846], [-9.616, 2.72, 3.846], [-5.77, 2.72, 3.846], [-1.942, 1.377, 5.784], [-17.315, 1.37, 5.767], [-13.465, 1.387, 5.806], [-9.615, 1.373, 5.823], [-5.774, 1.305, 5.737], [-0.028, 0.035, 5.682], [-15.381, 0.025, 5.758], [-11.548, 0.003, 5.791], [-7.707, -0.026, 5.797], [-3.828, -0.022, 5.788], [-0.105, 4.061, 7.513], [-17.366, 2.821, 7.632], [-3.751, 3.962, 7.662], [-5.705, 2.683, 7.618], [-15.423, 4.124, 7.681], [-11.563, 4.092, 7.738], [-9.587, 2.777, 7.776], [-7.606, 4.096, 7.771], [-13.508, 2.723, 7.79], [-1.855, 2.528, 7.844], [-0.232, 0.177, 9.188], [-15.635, 0.119, 9.532], [-11.604, 0.099, 9.57], [-17.58, 1.506, 9.541], [-5.546, 1.408, 9.576], [-9.607, 1.373, 9.695], [-7.534, 0.094, 9.675], [-13.56, 1.457, 9.824], [-4.121, 4.916, 9.778], [-2.165, 1.666, 10.818], [-9.526, 4.066, 11.091], [-0.633, 4.294, 11.055], [-13.561, 4.068, 11.205], [-16.647, 4.162, 11.229], [-4.891, 3.096, 11.248], [-18.486, 2.42, 11.712], [-8.566, 1.355, 11.922], [-2.853, 4.428, 11.795], [-15.766, 1.508, 12.081], [-11.555, 1.297, 12.291], [-5.876, 0.292, 12.273], [-11.422, 3.982, 13.393], [-15.694, 4.214, 13.362], [-18.627, 5.282, 13.471], [-13.852, 0.18, 13.684], [-1.135, 2.227, 13.531], [-9.337, 2.779, 13.658], [-3.86, 3.004, 14.066], [-8.851, 5.491, 14.537], [-13.696, 2.798, 14.911], [-6.878, 2.86, 14.767], [-2.437, 0.262, 14.972], [-17.142, 2.586, 14.952], [-11.94, 0.175, 15.492], [-5.499, 0.195, 16.125], [-0.851, 2.916, 16.249], [-15.701, 0.027, 16.037], [-10.474, 2.837, 16.302], [-4.072, 2.871, 17.878], [-18.572, 0.12, 18.133], [-13.732, 2.846, 18.128], [-8.909, 0.161, 18.103], [-7.219, 2.884, 17.98], [-2.53, 0.141, 18.243], [-16.873, 2.816, 18.102], [-12.154, 0.127, 18.448], [-5.871, 0.16, 19.708], [-0.682, 2.847, 19.749], [-15.517, 0.123, 19.717], [-10.191, 2.865, 19.813], [-7.172, 2.882, 21.346], [-2.419, 0.124, 21.507], [-16.842, 2.844, 21.405], [-11.991, 0.171, 21.571], [-4.031, 2.852, 21.233], [-18.48, 0.116, 21.588], [-13.655, 2.88, 21.287], [-8.811, 0.16, 21.712], [-5.395, 0.14, 23.152], [-1.047, 2.808, 23.125], [-15.128, 0.166, 23.086], [-10.688, 2.9, 23.172], [-4.084, 2.8, 24.847], [-18.483, 0.102, 24.798], [-13.739, 2.924, 24.806], [-8.904, 0.185, 24.974], [-7.302, 2.893, 24.548], [-2.42, 0.055, 24.92], [-16.929, 2.851, 24.669], [-12.062, 0.206, 24.814], [-5.645, 0.139, 26.816], [-0.86, 2.667, 26.582], [-15.231, 0.19, 26.454], [-10.67, 2.972, 26.668]]}, "structure_relaxed_in_r2scan": {"lattice_angstrom": [[0.0, 5.44, 0.0], [-19.232, 0.0, 0.0], [-1.933, 0.867, 42.976]], "species": ["In", "In", "In", "In", "Y", "Y", "Y", "Y", "Si", "Si", "Si", "Si", "Y", "Y", "Y", "Y", "Si", "Si", "Y", "Si", "Si", "Si", "Si", "Si", "Si", "Si", "Si", "Si", "Si", "Si", "Si", "Si", "Si", "Si", "Si", "Si", "Si", "Si", "Si", "Si", "Si", "Si", "Si", "Si", "Si", "Si", "Si", "Si", "Si", "Si", "Si", "Si", "Si", "Si", "Si", "Si", "Si", "Si", "Si", "Si", "Si", "Si", "Si", "Si", "Si", "Si", "Si", "Si", "Si", "Si", "Si", "Si", "Si", "Si", "Si", "Si", "Si", "Si", "Si", "Si", "Si", "Si", "Si", "Si", "Si", "Si", "Si", "Si", "Si", "Si", "Si", "Si", "Si", "Si", "Si", "Si", "Si", "Si", "Si", "Si", "Si", "Si", "Si", "Si", "Si", "Si", "Si", "Si", "Si", "Si", "Si", "Si", "Si", "Si", "Si", "Si", "Si", "Si", "Si", "Si", "Si", "Si", "Si", "Si", "Si", "Si", "Si", "Si", "Si", "Si", "Si", "Si", "Si", "Y", "Y", "Si", "Y", "Si", "Si", "Si", "Si", "Si", "Y", "Y", "Y", "Si", "Si", "Y", "Si", "Si", "Si", "Y", "Y", "Y", "In", "In", "In", "In", "Y", "Y", "Y", "Y", "In", "In", "In", "In", "Y", "Y", "Y", "Y", "Y", "Y", "Y", "Y", "In", "In", "In", "In", "Y", "Y", "Y", "Y", "Y", "Y", "Y", "Y", "In", "In", "In", "In", "Y", "Y", "Y", "Y", "Y", "Y", "Y", "Y"], "cartesian_positions_angstrom": [[-5.624, 1.984, -15.404], [-15.068, 1.62, -15.195], [-10.436, 4.832, -15.084], [-0.324, 4.662, -14.845], [-16.435, 4.366, -14.852], [-2.059, 1.982, -14.539], [-7.126, 4.705, -14.474], [-12.055, 2.229, -14.432], [-9.342, 1.401, -13.616], [-4.457, 0.449, -13.515], [-4.409, 3.446, -13.401], [-14.872, 2.741, -12.798], [-17.543, 1.501, -12.765], [-13.666, -0.002, -12.274], [-6.843, 1.762, -12.29], [-2.105, 4.908, -12.109], [-10.894, 1.391, -11.865], [-16.473, 4.304, -11.948], [-10.017, 4.141, -11.87], [-1.134, 2.282, -11.774], [-7.138, 4.438, -11.541], [-12.827, 2.792, -11.519], [-4.957, 3.635, -11.056], [-18.438, 3.339, -10.81], [-15.527, 0.023, -9.873], [-1.819, 1.226, -9.722], [-9.717, 1.462, -9.701], [-7.637, 0.269, -9.648], [-13.384, 1.343, -9.666], [-3.929, 5.379, -9.636], [-11.513, 5.302, -9.65], [-17.458, 1.422, -9.567], [-5.556, 1.644, -9.605], [-19.142, 5.228, -9.505], [-15.421, 4.119, -7.831], [-1.94, 2.619, -7.743], [-7.685, 4.216, -7.758], [-9.617, 2.811, -7.757], [-13.518, 2.706, -7.734], [-3.795, 4.101, -7.662], [-17.3, 2.697, -7.616], [-11.591, 4.07, -7.67], [-5.759, 2.838, -7.629], [-0.019, 3.978, -7.563], [-13.491, 1.363, -5.786], [-9.617, 1.404, -5.818], [-5.78, 1.376, -5.773], [-1.93, 1.354, -5.762], [-17.285, 1.319, -5.737], [-11.55, 0.019, -5.774], [-7.709, 0.029, -5.77], [-3.837, 0.016, -5.749], [-0.016, -0.0, -5.737], [-15.376, -0.041, -5.813], [-11.539, 4.08, -3.846], [-7.693, 4.08, -3.846], [-3.846, 4.08, -3.846], [0.0, 4.08, -3.846], [-15.386, 4.08, -3.846], [-9.616, 2.72, -3.846], [-5.77, 2.72, -3.846], [-1.923, 2.72, -3.846], [-17.309, 2.72, -3.846], [-13.462, 2.72, -3.846], [-9.616, 1.36, -1.923], [-5.77, 1.36, -1.923], [-1.923, 1.36, -1.923], [-17.309, 1.36, -1.923], [-13.462, 1.36, -1.923], [-7.693, 0.0, -1.923], [-3.846, 0.0, -1.923], [-19.232, 0.0, -1.923], [-15.386, 0.0, -1.923], [-11.539, 0.0, -1.923], [-7.693, 4.08, 0.0], [-3.846, 4.08, 0.0], [0.0, 4.08, 0.0], [-15.386, 4.08, 0.0], [-11.539, 4.08, 0.0], [-5.77, 2.72, 0.0], [-1.923, 2.72, 0.0], [-17.309, 2.72, 0.0], [-13.462, 2.72, 0.0], [-9.616, 2.72, 0.0], [-5.77, 1.36, 1.923], [-1.923, 1.36, 1.923], [-17.309, 1.36, 1.923], [-13.462, 1.36, 1.923], [-9.616, 1.36, 1.923], [-3.846, 0.0, 1.923], [-19.232, 0.0, 1.923], [-15.386, 0.0, 1.923], [-11.539, 0.0, 1.923], [-7.693, 0.0, 1.923], [-3.846, 4.08, 3.846], [0.0, 4.08, 3.846], [-15.386, 4.08, 3.846], [-11.539, 4.08, 3.846], [-7.693, 4.08, 3.846], [-1.923, 2.72, 3.846], [-17.309, 2.72, 3.846], [-13.462, 2.72, 3.846], [-9.616, 2.72, 3.846], [-5.77, 2.72, 3.846], [-1.931, 1.398, 5.807], [-17.309, 1.359, 5.764], [-13.463, 1.376, 5.794], [-9.6, 1.372, 5.821], [-5.768, 1.317, 5.738], [-0.028, 0.035, 5.693], [-15.377, 0.019, 5.751], [-11.536, 0.007, 5.78], [-7.693, -0.027, 5.801], [-3.817, -0.005, 5.784], [-0.088, 4.036, 7.504], [-17.347, 2.798, 7.63], [-3.723, 3.984, 7.65], [-5.684, 2.699, 7.615], [-15.404, 4.116, 7.675], [-11.558, 4.077, 7.707], [-9.572, 2.77, 7.776], [-7.598, 4.1, 7.784], [-13.494, 2.712, 7.766], [-1.873, 2.534, 7.887], [-0.027, 0.069, 9.252], [-15.574, 0.155, 9.509], [-11.611, 0.073, 9.546], [-17.492, 1.545, 9.589], [-5.519, 1.387, 9.546], [-9.636, 1.363, 9.706], [-7.518, 0.132, 9.683], [-13.52, 1.503, 9.819], [-4.116, 4.85, 9.799], [-2.054, 1.542, 10.806], [-9.485, 4.046, 11.006], [-0.596, 4.194, 11.056], [-13.607, 4.107, 11.177], [-16.768, 4.248, 11.193], [-4.86, 3.013, 11.255], [-18.601, 2.41, 12.025], [-8.516, 1.352, 11.892], [-2.821, 4.296, 11.807], [-15.873, 1.572, 12.049], [-11.534, 1.29, 12.258], [-5.803, 0.312, 12.245], [-11.407, 3.992, 13.353], [-15.719, 4.277, 13.311], [-18.668, 5.271, 13.5], [-13.884, 0.248, 13.63], [-1.267, 2.265, 13.574], [-9.323, 2.804, 13.581], [-3.951, 2.996, 14.053], [-8.848, 5.502, 14.49], [-13.74, 2.851, 14.864], [-6.943, 2.857, 14.811], [-2.517, 0.254, 15.005], [-17.148, 2.623, 14.93], [-11.94, 0.202, 15.425], [-5.558, 0.179, 16.159], [-0.869, 2.888, 16.273], [-15.735, 0.05, 15.979], [-10.444, 2.834, 16.244], [-4.081, 2.854, 17.841], [-18.569, 0.134, 18.087], [-13.724, 2.844, 18.082], [-8.916, 0.155, 18.05], [-7.23, 2.881, 18.011], [-2.536, 0.123, 18.266], [-16.874, 2.835, 18.059], [-12.145, 0.129, 18.397], [-5.86, 0.153, 19.738], [-0.667, 2.833, 19.741], [-15.506, 0.128, 19.71], [-10.233, 2.869, 19.798], [-7.191, 2.882, 21.35], [-2.409, 0.121, 21.518], [-16.839, 2.837, 21.368], [-11.994, 0.153, 21.545], [-4.032, 2.854, 21.245], [-18.457, 0.11, 21.585], [-13.651, 2.872, 21.268], [-8.807, 0.163, 21.732], [-5.414, 0.153, 23.141], [-1.045, 2.805, 23.113], [-15.112, 0.171, 23.11], [-10.672, 2.88, 23.152], [-4.074, 2.777, 24.88], [-18.508, 0.126, 24.819], [-13.737, 2.911, 24.823], [-8.887, 0.208, 25.031], [-7.274, 2.905, 24.567], [-2.446, 0.044, 24.935], [-16.935, 2.873, 24.636], [-12.05, 0.177, 24.784], [-5.657, 0.13, 26.853], [-0.858, 2.691, 26.582], [-15.253, 0.169, 26.45], [-10.667, 2.946, 26.661]]}}, {"contact_face": "(10-11)", "contact_strains_percent": [0.9, -6.5], "area_angstrom2": 83.7, "formula": "In12Si97Y32", "electron_barrier_eV": 0.35, "hole_barrier_eV": 0.77, "interface_energy_J_per_m2": -0.44, "rough_electron_barriers_at_the_semiconductors_upper_and_lower_faces_from_the_field_in_its_middle_eV": [0.25, 0.44], "k_mesh": [6, 2, 1], "largest_force_eV_per_angstrom": 0.085, "relaxation_settled": true, "thickest_mixed_layer_angstrom": 3.4, "contact_atoms": 44, "contact_atoms_over_3.6_angstrom_from_the_semiconductors": 16, "structure_from_the_learned_potential": {"lattice_angstrom": [[0.0, 5.44, 0.0], [-15.386, 0.0, 0.0], [6.644, -0.692, 37.255]], "species": ["In", "In", "Y", "Y", "In", "In", "Si", "Y", "Y", "Si", "Si", "Y", "Y", "Si", "Si", "Y", "Y", "Si", "Si", "Si", "Si", "Si", "Si", "Si", "Si", "Si", "Si", "Si", "Si", "Si", "Si", "Si", "Si", "Si", "Si", "Si", "Si", "Si", "Si", "Si", "Si", "Si", "Si", "Si", "Si", "Si", "Si", "Si", "Si", "Si", "Si", "Si", "Si", "Si", "Si", "Si", "Si", "Si", "Si", "Si", "Si", "Si", "Si", "Si", "Si", "Si", "Si", "Si", "Si", "Si", "Si", "Si", "Si", "Si", "Si", "Si", "Si", "Si", "Si", "Si", "Si", "Si", "Si", "Si", "Si", "Si", "Si", "Si", "Si", "Si", "Si", "Si", "Si", "Si", "Si", "Si", "Si", "Si", "Si", "Si", "Si", "Si", "Si", "Si", "Si", "Y", "Y", "Y", "Si", "Y", "Y", "Y", "Si", "Si", "Y", "Si", "Y", "Y", "In", "Y", "In", "In", "In", "Y", "Y", "Y", "Y", "Y", "Y", "In", "In", "Y", "Y", "In", "In", "Y", "Y", "Y", "Y", "Y", "Y"], "cartesian_positions_angstrom": [[-4.856, 4.498, -15.234], [-12.982, 1.68, -14.513], [-3.265, 1.715, -14.475], [-10.929, 4.402, -14.39], [-9.054, 1.773, -14.348], [-1.098, 4.378, -14.178], [-5.78, 2.833, -13.405], [-0.352, 1.598, -12.28], [-5.769, 0.138, -12.245], [-2.844, 0.118, -12.067], [-8.74, 0.067, -12.45], [-11.255, 1.647, -11.939], [-13.509, 4.335, -11.909], [-0.993, 4.204, -11.429], [-10.61, 4.319, -11.538], [-7.949, 2.882, -11.428], [-3.717, 2.895, -11.114], [-13.478, 1.485, -9.917], [-3.903, 0.07, -9.655], [-7.685, -0.089, -9.706], [-15.369, 5.431, -9.608], [-1.879, 1.348, -9.585], [-11.496, 5.407, -9.586], [-5.851, 1.417, -9.568], [-9.577, 1.35, -9.541], [-13.458, 2.646, -7.79], [-3.854, 4.093, -7.73], [-1.911, 2.755, -7.707], [-7.679, 4.106, -7.687], [-15.34, 4.063, -7.694], [-11.549, 4.035, -7.685], [-9.588, 2.726, -7.66], [-5.779, 2.739, -7.654], [-13.459, 1.359, -5.795], [-9.62, 1.359, -5.754], [-5.762, 1.36, -5.753], [-1.916, 1.373, -5.785], [-11.547, -0.008, -5.776], [-7.69, 0.014, -5.76], [-3.84, 0.008, -5.783], [0.01, 0.0, -5.775], [-11.539, 4.08, -3.846], [-7.693, 4.08, -3.846], [-3.846, 4.08, -3.846], [0.0, 4.08, -3.846], [-9.616, 2.72, -3.846], [-5.77, 2.72, -3.846], [-1.923, 2.72, -3.846], [-13.462, 2.72, -3.846], [-9.616, 1.36, -1.923], [-5.77, 1.36, -1.923], [-1.923, 1.36, -1.923], [-13.462, 1.36, -1.923], [-7.693, 0.0, -1.923], [-3.846, 0.0, -1.923], [0.0, 0.0, -1.923], [-11.539, 0.0, -1.923], [-7.693, 4.08, 0.0], [-3.846, 4.08, 0.0], [0.0, 4.08, 0.0], [-11.539, 4.08, 0.0], [-5.77, 2.72, 0.0], [-1.923, 2.72, 0.0], [-13.462, 2.72, 0.0], [-9.616, 2.72, 0.0], [-5.77, 1.36, 1.923], [-1.923, 1.36, 1.923], [-13.462, 1.36, 1.923], [-9.616, 1.36, 1.923], [-3.846, 0.0, 1.923], [0.0, 0.0, 1.923], [-11.539, 0.0, 1.923], [-7.693, 0.0, 1.923], [-3.846, 4.08, 3.846], [0.0, 4.08, 3.846], [-11.539, 4.08, 3.846], [-7.693, 4.08, 3.846], [-1.923, 2.72, 3.846], [-13.462, 2.72, 3.846], [-9.616, 2.72, 3.846], [-5.77, 2.72, 3.846], [-1.948, 1.354, 5.784], [-13.481, 1.344, 5.737], [-9.596, 1.383, 5.771], [-5.763, 1.348, 5.774], [-0.036, -0.006, 5.777], [-11.531, 0.046, 5.733], [-7.676, -0.005, 5.801], [-3.853, -0.034, 5.794], [-13.491, 2.778, 7.586], [-9.581, 2.81, 7.66], [-0.052, 4.043, 7.68], [-3.861, 4.027, 7.728], [-1.953, 2.645, 7.762], [-11.559, 4.18, 7.661], [-5.742, 2.632, 7.75], [-7.609, 4.094, 7.77], [-9.536, 1.241, 9.366], [-13.726, 1.436, 9.46], [-1.96, 1.08, 9.584], [-5.621, 1.259, 9.681], [-11.633, 0.197, 9.59], [-15.353, 5.224, 9.719], [-3.88, 5.094, 9.839], [-7.607, -0.089, 9.802], [-11.609, 2.981, 10.321], [-7.661, 2.725, 11.177], [-3.677, 2.583, 11.756], [-1.092, 1.122, 11.823], [-9.778, 0.03, 11.976], [-0.251, 3.758, 12.281], [-13.433, 0.831, 12.203], [-2.899, 5.354, 12.793], [-10.13, 2.722, 12.672], [-5.833, 5.369, 12.491], [-5.906, 2.641, 13.705], [-12.405, 3.659, 13.979], [-0.805, 1.079, 14.65], [-2.697, 3.68, 14.742], [-8.536, 3.572, 14.782], [-10.822, 0.981, 14.824], [-14.876, 3.798, 15.685], [-6.922, 0.884, 15.542], [-5.706, 3.694, 16.654], [-13.382, 1.033, 16.481], [-3.843, 1.018, 15.741], [-11.302, 3.698, 17.012], [-2.14, 3.687, 17.715], [-9.312, 0.976, 17.524], [-0.703, 0.968, 17.995], [-8.362, 3.701, 18.571], [-14.274, 3.713, 18.855], [-6.245, 0.989, 19.001], [-4.53, 3.716, 19.683], [-12.045, 0.99, 19.24], [-3.051, 0.992, 19.984], [-11.061, 3.706, 20.288], [-1.266, 3.723, 21.93], [-9.126, 0.99, 21.114], [-14.846, 1.018, 20.987], [-7.182, 3.71, 21.395]]}, "structure_relaxed_in_r2scan": {"lattice_angstrom": [[0.0, 5.44, 0.0], [-15.386, 0.0, 0.0], [6.647, -0.662, 37.256]], "species": ["In", "In", "Y", "Y", "In", "In", "Si", "Y", "Y", "Si", "Si", "Y", "Y", "Si", "Si", "Y", "Y", "Si", "Si", "Si", "Si", "Si", "Si", "Si", "Si", "Si", "Si", "Si", "Si", "Si", "Si", "Si", "Si", "Si", "Si", "Si", "Si", "Si", "Si", "Si", "Si", "Si", "Si", "Si", "Si", "Si", "Si", "Si", "Si", "Si", "Si", "Si", "Si", "Si", "Si", "Si", "Si", "Si", "Si", "Si", "Si", "Si", "Si", "Si", "Si", "Si", "Si", "Si", "Si", "Si", "Si", "Si", "Si", "Si", "Si", "Si", "Si", "Si", "Si", "Si", "Si", "Si", "Si", "Si", "Si", "Si", "Si", "Si", "Si", "Si", "Si", "Si", "Si", "Si", "Si", "Si", "Si", "Si", "Si", "Si", "Si", "Si", "Si", "Si", "Si", "Y", "Y", "Y", "Si", "Y", "Y", "Y", "Si", "Si", "Y", "Si", "Y", "Y", "In", "Y", "In", "In", "In", "Y", "Y", "Y", "Y", "Y", "Y", "In", "In", "Y", "Y", "In", "In", "Y", "Y", "Y", "Y", "Y", "Y"], "cartesian_positions_angstrom": [[-4.872, 4.503, -15.23], [-12.988, 1.677, -14.538], [-3.284, 1.738, -14.419], [-10.89, 4.36, -14.373], [-9.017, 1.754, -14.358], [-1.092, 4.352, -14.184], [-5.829, 2.829, -13.416], [-0.337, 1.54, -12.246], [-5.793, 0.136, -12.224], [-2.844, 0.063, -12.094], [-8.772, 0.011, -12.48], [-11.263, 1.596, -11.972], [-13.524, 4.271, -11.868], [-1.022, 4.143, -11.428], [-10.612, 4.274, -11.505], [-7.972, 2.881, -11.46], [-3.724, 2.897, -11.067], [-13.467, 1.564, -9.948], [-3.946, 0.059, -9.638], [-7.636, -0.127, -9.673], [-15.352, 5.457, -9.626], [-1.896, 1.315, -9.592], [-11.505, 5.435, -9.589], [-5.874, 1.446, -9.571], [-9.547, 1.313, -9.567], [-13.459, 2.66, -7.79], [-3.865, 4.096, -7.712], [-1.91, 2.761, -7.731], [-7.677, 4.106, -7.655], [-15.337, 4.083, -7.71], [-11.55, 4.045, -7.692], [-9.587, 2.726, -7.689], [-5.785, 2.738, -7.634], [-13.46, 1.362, -5.798], [-9.625, 1.371, -5.765], [-5.762, 1.35, -5.746], [-1.915, 1.384, -5.794], [-11.545, -0.005, -5.778], [-7.7, 0.018, -5.748], [-3.834, 0.01, -5.776], [0.009, 0.004, -5.78], [-11.539, 4.08, -3.846], [-7.693, 4.08, -3.846], [-3.846, 4.08, -3.846], [0.0, 4.08, -3.846], [-9.616, 2.72, -3.846], [-5.77, 2.72, -3.846], [-1.923, 2.72, -3.846], [-13.462, 2.72, -3.846], [-9.616, 1.36, -1.923], [-5.77, 1.36, -1.923], [-1.923, 1.36, -1.923], [-13.462, 1.36, -1.923], [-7.693, 0.0, -1.923], [-3.846, 0.0, -1.923], [0.0, 0.0, -1.923], [-11.539, 0.0, -1.923], [-7.693, 4.08, 0.0], [-3.846, 4.08, 0.0], [0.0, 4.08, 0.0], [-11.539, 4.08, 0.0], [-5.77, 2.72, 0.0], [-1.923, 2.72, 0.0], [-13.462, 2.72, 0.0], [-9.616, 2.72, 0.0], [-5.77, 1.36, 1.923], [-1.923, 1.36, 1.923], [-13.462, 1.36, 1.923], [-9.616, 1.36, 1.923], [-3.846, 0.0, 1.923], [0.0, 0.0, 1.923], [-11.539, 0.0, 1.923], [-7.693, 0.0, 1.923], [-3.846, 4.08, 3.846], [0.0, 4.08, 3.846], [-11.539, 4.08, 3.846], [-7.693, 4.08, 3.846], [-1.923, 2.72, 3.846], [-13.462, 2.72, 3.846], [-9.616, 2.72, 3.846], [-5.77, 2.72, 3.846], [-1.95, 1.352, 5.778], [-13.481, 1.34, 5.746], [-9.592, 1.396, 5.781], [-5.759, 1.347, 5.77], [-0.039, -0.011, 5.782], [-11.526, 0.047, 5.736], [-7.672, 0.0, 5.794], [-3.851, -0.038, 5.791], [-13.496, 2.762, 7.604], [-9.576, 2.829, 7.674], [-0.052, 4.041, 7.689], [-3.858, 4.031, 7.721], [-1.954, 2.645, 7.751], [-11.57, 4.186, 7.671], [-5.742, 2.638, 7.737], [-7.603, 4.108, 7.756], [-9.541, 1.236, 9.349], [-13.765, 1.452, 9.504], [-2.006, 1.105, 9.587], [-5.616, 1.271, 9.678], [-11.614, 0.202, 9.594], [-15.397, 5.233, 9.725], [-3.92, 5.076, 9.827], [-7.624, -0.088, 9.789], [-11.61, 2.992, 10.32], [-7.647, 2.736, 11.12], [-3.651, 2.58, 11.798], [-1.086, 1.096, 11.842], [-9.781, 0.078, 12.002], [-0.21, 3.728, 12.294], [-13.415, 0.788, 12.211], [-2.878, 5.313, 12.779], [-10.087, 2.774, 12.655], [-5.841, 5.38, 12.472], [-5.882, 2.597, 13.705], [-12.375, 3.64, 13.988], [-0.837, 1.052, 14.676], [-2.648, 3.674, 14.769], [-8.522, 3.539, 14.774], [-10.796, 0.968, 14.846], [-14.894, 3.76, 15.684], [-6.96, 0.84, 15.501], [-5.74, 3.69, 16.642], [-13.353, 1.015, 16.459], [-3.894, 1.006, 15.676], [-11.247, 3.668, 17.07], [-2.152, 3.725, 17.721], [-9.318, 1.0, 17.527], [-0.672, 0.999, 18.04], [-8.33, 3.733, 18.57], [-14.275, 3.714, 18.843], [-6.245, 1.011, 19.025], [-4.514, 3.736, 19.7], [-12.059, 1.002, 19.269], [-3.055, 1.009, 19.999], [-11.046, 3.726, 20.29], [-1.278, 3.734, 21.845], [-9.168, 1.01, 21.116], [-14.847, 1.032, 21.034], [-7.158, 3.732, 21.391]]}}, {"contact_face": "(10-10)", "contact_strains_percent": [0.9, -5.4], "area_angstrom2": 104.6, "formula": "In18Si128Y43", "electron_barrier_eV": 0.39, "hole_barrier_eV": 0.73, "interface_energy_J_per_m2": -0.35, "rough_electron_barriers_at_the_semiconductors_upper_and_lower_faces_from_the_field_in_its_middle_eV": [0.27, 0.51], "k_mesh": [6, 2, 1], "largest_force_eV_per_angstrom": 0.084, "relaxation_settled": true, "thickest_mixed_layer_angstrom": 3.0, "contact_atoms": 61, "contact_atoms_over_3.6_angstrom_from_the_semiconductors": 26, "structure_from_the_learned_potential": {"lattice_angstrom": [[0.0, 5.44, 0.0], [-19.232, 0.0, 0.0], [-2.413, 0.682, 40.218]], "species": ["In", "In", "In", "Y", "Y", "In", "Y", "In", "In", "Y", "Y", "Y", "Si", "Si", "Si", "Si", "Si", "Y", "Si", "Y", "Y", "Si", "Si", "Y", "Si", "Y", "Y", "Si", "Si", "Si", "Si", "Si", "Si", "Si", "Si", "Si", "Si", "Si", "Si", "Si", "Si", "Si", "Si", "Si", "Si", "Si", "Si", "Si", "Si", "Si", "Si", "Si", "Si", "Si", "Si", "Si", "Si", "Si", "Si", "Si", "Si", "Si", "Si", "Si", "Si", "Si", "Si", "Si", "Si", "Si", "Si", "Si", "Si", "Si", "Si", "Si", "Si", "Si", "Si", "Si", "Si", "Si", "Si", "Si", "Si", "Si", "Si", "Si", "Si", "Si", "Si", "Si", "Si", "Si", "Si", "Si", "Si", "Si", "Si", "Si", "Si", "Si", "Si", "Si", "Si", "Si", "Si", "Si", "Si", "Si", "Si", "Si", "Si", "Si", "Si", "Si", "Si", "Si", "Si", "Si", "Si", "Si", "Si", "Si", "Si", "Si", "Si", "Si", "Si", "Si", "Si", "Si", "Si", "Si", "Si", "Si", "Si", "Y", "Y", "Si", "Y", "Si", "Si", "Si", "Si", "Y", "Y", "Y", "Y", "Si", "Si", "Si", "Si", "Y", "Y", "Y", "In", "In", "In", "Y", "Y", "Y", "In", "In", "In", "Y", "Y", "Y", "Y", "Y", "Y", "Y", "Y", "Y", "In", "In", "In", "In", "In", "In", "Y", "Y", "Y", "Y", "Y", "Y", "Y", "Y", "Y"], "cartesian_positions_angstrom": [[-4.349, 1.71, -16.356], [-17.119, 1.905, -16.472], [-10.943, 1.29, -16.163], [-7.71, 1.498, -16.057], [-1.208, 1.796, -15.582], [-13.227, 5.025, -15.176], [-14.374, 2.25, -14.911], [-7.331, 4.219, -14.673], [-0.836, 4.527, -14.695], [-4.257, 4.44, -14.554], [-16.815, 4.681, -14.518], [-10.332, 3.876, -14.255], [-4.06, 1.702, -13.617], [-17.182, 2.009, -13.716], [-2.274, 3.083, -12.989], [-12.944, 3.779, -12.806], [-18.652, 0.448, -12.779], [-6.807, 1.333, -12.537], [-14.65, -0.022, -12.703], [-11.979, 1.213, -12.272], [-2.1, 0.345, -11.961], [-7.335, 4.009, -11.737], [-9.337, 2.607, -11.627], [-18.994, 3.093, -11.631], [-11.064, 4.114, -11.462], [-15.315, 2.721, -11.438], [-4.236, 3.09, -10.873], [-15.417, 5.346, -9.818], [-0.047, 0.0, -9.707], [-7.699, 5.278, -9.705], [-17.336, 1.387, -9.703], [-9.553, 1.318, -9.647], [-13.468, 1.29, -9.675], [-5.847, 1.237, -9.618], [-3.762, 0.13, -9.559], [-11.501, 5.412, -9.55], [-1.861, 1.545, -9.46], [-15.399, 4.094, -7.776], [-5.775, 2.711, -7.745], [-19.187, 4.154, -7.697], [-17.306, 2.704, -7.738], [-13.48, 2.683, -7.757], [-9.601, 2.673, -7.701], [-3.84, 4.117, -7.68], [-7.703, 4.041, -7.706], [-11.536, 4.018, -7.669], [-1.878, 2.828, -7.563], [-13.471, 1.365, -5.789], [-9.616, 1.336, -5.766], [-5.77, 1.376, -5.789], [-1.911, 1.355, -5.741], [-17.287, 1.384, -5.78], [-11.55, -0.01, -5.772], [-7.686, -0.007, -5.791], [-3.858, 0.022, -5.754], [0.031, 0.024, -5.753], [-15.385, -0.013, -5.802], [-11.539, 4.08, -3.846], [-7.693, 4.08, -3.846], [-3.846, 4.08, -3.846], [0.0, 4.08, -3.846], [-15.386, 4.08, -3.846], [-9.616, 2.72, -3.846], [-5.77, 2.72, -3.846], [-1.923, 2.72, -3.846], [-17.309, 2.72, -3.846], [-13.462, 2.72, -3.846], [-9.616, 1.36, -1.923], [-5.77, 1.36, -1.923], [-1.923, 1.36, -1.923], [-17.309, 1.36, -1.923], [-13.462, 1.36, -1.923], [-7.693, 0.0, -1.923], [-3.846, 0.0, -1.923], [-19.232, 0.0, -1.923], [-15.386, 0.0, -1.923], [-11.539, 0.0, -1.923], [-7.693, 4.08, 0.0], [-3.846, 4.08, 0.0], [0.0, 4.08, 0.0], [-15.386, 4.08, 0.0], [-11.539, 4.08, 0.0], [-5.77, 2.72, 0.0], [-1.923, 2.72, 0.0], [-17.309, 2.72, 0.0], [-13.462, 2.72, 0.0], [-9.616, 2.72, 0.0], [-5.77, 1.36, 1.923], [-1.923, 1.36, 1.923], [-17.309, 1.36, 1.923], [-13.462, 1.36, 1.923], [-9.616, 1.36, 1.923], [-3.846, 0.0, 1.923], [-19.232, 0.0, 1.923], [-15.386, 0.0, 1.923], [-11.539, 0.0, 1.923], [-7.693, 0.0, 1.923], [-3.846, 4.08, 3.846], [0.0, 4.08, 3.846], [-15.386, 4.08, 3.846], [-11.539, 4.08, 3.846], [-7.693, 4.08, 3.846], [-1.923, 2.72, 3.846], [-17.309, 2.72, 3.846], [-13.462, 2.72, 3.846], [-9.616, 2.72, 3.846], [-5.77, 2.72, 3.846], [-1.967, 1.297, 5.764], [-17.313, 1.349, 5.759], [-13.438, 1.38, 5.797], [-9.593, 1.471, 5.857], [-5.77, 1.304, 5.684], [-0.017, -0.017, 5.753], [-15.381, 0.016, 5.767], [-11.497, 0.052, 5.8], [-7.718, 0.018, 5.74], [-3.879, -0.093, 5.83], [-19.307, 3.98, 7.607], [-13.408, 2.832, 7.668], [-5.854, 2.547, 7.644], [-15.372, 4.093, 7.685], [-3.91, 3.89, 7.761], [-7.504, 4.199, 7.718], [-1.985, 2.596, 7.712], [-17.33, 2.692, 7.695], [-9.548, 2.898, 7.848], [-11.527, 4.25, 7.819], [-6.2, 0.534, 8.859], [-0.186, -0.042, 9.434], [-15.264, 0.112, 9.53], [-9.65, 1.381, 9.667], [-17.354, 1.222, 9.56], [-4.09, 5.161, 9.749], [-13.547, 1.624, 9.661], [-7.95, 5.439, 10.328], [-2.208, 1.279, 9.687], [-11.679, 0.152, 9.825], [-16.792, 3.746, 10.83], [-5.683, 1.635, 11.453], [-0.534, 3.9, 11.215], [-11.223, 3.106, 11.32], [-2.379, 2.473, 11.754], [-4.886, 4.299, 11.943], [-14.125, 2.744, 11.735], [-8.617, 1.811, 11.887], [-18.824, 1.264, 11.998], [-13.719, 5.428, 12.355], [-7.832, 4.474, 13.001], [-2.285, 5.317, 13.118], [-18.563, 4.023, 13.209], [-16.629, 5.337, 13.424], [-5.07, 0.135, 13.926], [-11.063, 4.467, 13.83], [-3.956, 2.8, 14.406], [-16.171, 2.571, 14.211], [-10.024, 1.74, 14.455], [-13.05, 2.544, 14.471], [-6.918, 1.994, 14.84], [-0.668, 2.391, 14.774], [0.037, 5.164, 15.869], [-12.855, 5.198, 16.072], [-6.528, 4.746, 16.344], [-9.728, 4.604, 16.287], [-3.338, 5.328, 16.343], [-16.079, 5.235, 16.181], [-14.631, 2.476, 17.456], [-8.315, 2.033, 17.677], [-1.907, 2.528, 17.525], [-17.851, 2.464, 17.704], [-11.453, 2.242, 17.931], [-5.049, 2.265, 18.03], [-16.231, 5.179, 19.272], [-9.824, 4.878, 19.405], [-3.383, 5.136, 19.477], [-0.219, 5.211, 19.103], [-13.039, 4.932, 19.254], [-6.627, 5.025, 19.444], [-16.418, 2.45, 20.836], [-10.005, 2.182, 21.001], [-3.571, 2.426, 21.177], [-0.421, 2.505, 20.711], [-13.236, 2.161, 20.823], [-6.84, 2.318, 20.886], [-14.693, 4.746, 22.38], [-8.35, 5.016, 22.618], [-1.879, 5.228, 22.625], [-17.814, 5.356, 22.435], [-11.597, 4.897, 22.447], [-5.07, 5.125, 22.472]]}, "structure_relaxed_in_r2scan": {"lattice_angstrom": [[0.0, 5.44, 0.0], [-19.232, 0.0, 0.0], [-2.399, 0.685, 40.25]], "species": ["In", "In", "In", "Y", "Y", "In", "Y", "In", "In", "Y", "Y", "Y", "Si", "Si", "Si", "Si", "Si", "Y", "Si", "Y", "Y", "Si", "Si", "Y", "Si", "Y", "Y", "Si", "Si", "Si", "Si", "Si", "Si", "Si", "Si", "Si", "Si", "Si", "Si", "Si", "Si", "Si", "Si", "Si", "Si", "Si", "Si", "Si", "Si", "Si", "Si", "Si", "Si", "Si", "Si", "Si", "Si", "Si", "Si", "Si", "Si", "Si", "Si", "Si", "Si", "Si", "Si", "Si", "Si", "Si", "Si", "Si", "Si", "Si", "Si", "Si", "Si", "Si", "Si", "Si", "Si", "Si", "Si", "Si", "Si", "Si", "Si", "Si", "Si", "Si", "Si", "Si", "Si", "Si", "Si", "Si", "Si", "Si", "Si", "Si", "Si", "Si", "Si", "Si", "Si", "Si", "Si", "Si", "Si", "Si", "Si", "Si", "Si", "Si", "Si", "Si", "Si", "Si", "Si", "Si", "Si", "Si", "Si", "Si", "Si", "Si", "Si", "Si", "Si", "Si", "Si", "Si", "Si", "Si", "Si", "Si", "Si", "Y", "Y", "Si", "Y", "Si", "Si", "Si", "Si", "Y", "Y", "Y", "Y", "Si", "Si", "Si", "Si", "Y", "Y", "Y", "In", "In", "In", "Y", "Y", "Y", "In", "In", "In", "Y", "Y", "Y", "Y", "Y", "Y", "Y", "Y", "Y", "In", "In", "In", "In", "In", "In", "Y", "Y", "Y", "Y", "Y", "Y", "Y", "Y", "Y"], "cartesian_positions_angstrom": [[-4.387, 1.696, -16.336], [-17.067, 1.897, -16.533], [-10.928, 1.301, -16.195], [-7.701, 1.509, -16.047], [-1.18, 1.784, -15.677], [-13.189, 5.036, -15.251], [-14.372, 2.26, -14.891], [-7.325, 4.225, -14.642], [-0.842, 4.521, -14.756], [-4.254, 4.405, -14.538], [-16.813, 4.686, -14.551], [-10.296, 3.905, -14.226], [-4.016, 1.677, -13.613], [-17.177, 2.006, -13.796], [-2.215, 3.056, -13.043], [-12.953, 3.783, -12.863], [-18.66, 0.467, -12.861], [-6.748, 1.367, -12.559], [-14.65, -0.006, -12.82], [-12.007, 1.229, -12.234], [-2.066, 0.328, -11.986], [-7.375, 4.011, -11.705], [-9.351, 2.596, -11.666], [-18.973, 3.098, -11.644], [-11.107, 4.083, -11.464], [-15.325, 2.758, -11.424], [-4.07, 3.04, -10.871], [-15.454, 5.307, -9.768], [-0.071, -0.046, -9.688], [-7.721, 5.314, -9.701], [-17.358, 1.354, -9.7], [-9.588, 1.338, -9.652], [-13.516, 1.275, -9.666], [-5.857, 1.282, -9.622], [-3.787, 0.118, -9.571], [-11.534, 5.408, -9.554], [-1.845, 1.524, -9.469], [-15.418, 4.085, -7.729], [-5.78, 2.718, -7.744], [-19.196, 4.137, -7.681], [-17.317, 2.688, -7.728], [-13.496, 2.681, -7.752], [-9.607, 2.683, -7.706], [-3.846, 4.127, -7.682], [-7.7, 4.051, -7.706], [-11.549, 4.017, -7.668], [-1.895, 2.82, -7.575], [-13.475, 1.364, -5.785], [-9.622, 1.342, -5.77], [-5.775, 1.378, -5.787], [-1.916, 1.354, -5.746], [-17.292, 1.374, -5.772], [-11.553, -0.007, -5.774], [-7.692, -0.0, -5.789], [-3.862, 0.02, -5.752], [0.028, 0.017, -5.749], [-15.387, -0.015, -5.782], [-11.539, 4.08, -3.846], [-7.693, 4.08, -3.846], [-3.846, 4.08, -3.846], [0.0, 4.08, -3.846], [-15.386, 4.08, -3.846], [-9.616, 2.72, -3.846], [-5.77, 2.72, -3.846], [-1.923, 2.72, -3.846], [-17.309, 2.72, -3.846], [-13.462, 2.72, -3.846], [-9.616, 1.36, -1.923], [-5.77, 1.36, -1.923], [-1.923, 1.36, -1.923], [-17.309, 1.36, -1.923], [-13.462, 1.36, -1.923], [-7.693, 0.0, -1.923], [-3.846, 0.0, -1.923], [-19.232, 0.0, -1.923], [-15.386, 0.0, -1.923], [-11.539, 0.0, -1.923], [-7.693, 4.08, 0.0], [-3.846, 4.08, 0.0], [0.0, 4.08, 0.0], [-15.386, 4.08, 0.0], [-11.539, 4.08, 0.0], [-5.77, 2.72, 0.0], [-1.923, 2.72, 0.0], [-17.309, 2.72, 0.0], [-13.462, 2.72, 0.0], [-9.616, 2.72, 0.0], [-5.77, 1.36, 1.923], [-1.923, 1.36, 1.923], [-17.309, 1.36, 1.923], [-13.462, 1.36, 1.923], [-9.616, 1.36, 1.923], [-3.846, 0.0, 1.923], [-19.232, 0.0, 1.923], [-15.386, 0.0, 1.923], [-11.539, 0.0, 1.923], [-7.693, 0.0, 1.923], [-3.846, 4.08, 3.846], [0.0, 4.08, 3.846], [-15.386, 4.08, 3.846], [-11.539, 4.08, 3.846], [-7.693, 4.08, 3.846], [-1.923, 2.72, 3.846], [-17.309, 2.72, 3.846], [-13.462, 2.72, 3.846], [-9.616, 2.72, 3.846], [-5.77, 2.72, 3.846], [-1.966, 1.306, 5.758], [-17.314, 1.355, 5.759], [-13.44, 1.378, 5.802], [-9.598, 1.465, 5.853], [-5.777, 1.31, 5.695], [-0.016, -0.007, 5.747], [-15.382, 0.012, 5.769], [-11.5, 0.045, 5.795], [-7.72, 0.014, 5.755], [-3.879, -0.077, 5.824], [-19.295, 3.994, 7.598], [-13.416, 2.817, 7.69], [-5.836, 2.572, 7.657], [-15.368, 4.099, 7.695], [-3.901, 3.915, 7.75], [-7.523, 4.195, 7.752], [-1.975, 2.616, 7.7], [-17.321, 2.691, 7.692], [-9.564, 2.878, 7.846], [-11.531, 4.243, 7.805], [-6.159, 0.535, 8.849], [-0.162, -0.024, 9.423], [-15.262, 0.097, 9.548], [-9.644, 1.364, 9.676], [-17.34, 1.247, 9.565], [-4.044, 5.18, 9.754], [-13.539, 1.602, 9.696], [-7.925, 5.396, 10.305], [-2.188, 1.317, 9.684], [-11.67, 0.12, 9.82], [-16.788, 3.743, 10.898], [-5.632, 1.682, 11.384], [-0.537, 3.912, 11.198], [-11.22, 3.094, 11.318], [-2.368, 2.439, 11.758], [-4.902, 4.338, 11.947], [-14.123, 2.728, 11.77], [-8.582, 1.791, 11.902], [-18.841, 1.281, 11.995], [-13.725, 5.403, 12.382], [-7.808, 4.455, 12.957], [-2.288, 5.278, 13.107], [-18.553, 4.016, 13.199], [-16.669, 5.349, 13.457], [-5.084, 0.163, 13.914], [-11.076, 4.438, 13.823], [-3.976, 2.782, 14.359], [-16.185, 2.592, 14.223], [-10.024, 1.711, 14.456], [-13.049, 2.52, 14.47], [-6.932, 1.986, 14.859], [-0.671, 2.398, 14.777], [0.078, 5.175, 15.833], [-12.872, 5.174, 16.059], [-6.523, 4.758, 16.318], [-9.739, 4.59, 16.31], [-3.341, 5.326, 16.339], [-16.051, 5.252, 16.179], [-14.636, 2.447, 17.488], [-8.328, 2.06, 17.726], [-1.933, 2.511, 17.546], [-17.884, 2.455, 17.738], [-11.469, 2.224, 17.929], [-5.104, 2.259, 18.008], [-16.255, 5.146, 19.236], [-9.847, 4.892, 19.399], [-3.41, 5.109, 19.442], [-0.247, 5.19, 19.092], [-13.051, 4.945, 19.243], [-6.655, 5.026, 19.437], [-16.38, 2.42, 20.822], [-9.995, 2.191, 20.999], [-3.559, 2.395, 21.135], [-0.405, 2.491, 20.705], [-13.196, 2.193, 20.841], [-6.811, 2.316, 20.927], [-14.708, 4.823, 22.262], [-8.311, 5.026, 22.613], [-1.856, 5.216, 22.566], [-17.834, 5.296, 22.381], [-11.579, 4.895, 22.49], [-5.084, 5.096, 22.463]]}}], "notes_on_the_results": {"notes": ["the chemical potentials given are in the middle of the range that the two crystals allow; the search could add or remove atoms at those, as if from a reservoir, and the interface energy includes what that gained; had the two crystals been their only source, with pure elements left over, the same cells would give about −0.2 J/m², or less if those elements reacted in turn", "in all of its cells the two crystals have mixed, so the interface isn't abrupt: the barrier there is that of the mixed layer found, and not of the contact's own crystal and face, and the interface energy includes the heat of that reaction, as far as this thin cell and short search let it go"]}, "run_times": ["structure search with the learned potential PET-MAD, 3 runs (141 to 198 atoms): 476 to 595 s each on 16 vCPUs (AMD EPYC).", "r²SCAN relaxation in our DFT code, 3 runs (141 to 198 atoms): 131 to 459 s each on 16 vCPUs (AMD EPYC).", "r²SCAN single point in our DFT code (198 atoms): 273 s on 60 vCPUs (AMD EPYC).", "r²SCAN single point in our DFT code, 2 runs (141 to 189 atoms): 79 to 269 s each on 16 vCPUs (AMD EPYC)."]}